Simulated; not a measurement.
{"formula": "Cs2PdBr2F2", "space_group": "Pmm2", "property": "relaxed structure and formation energy", "method": {"name": "r²SCAN+rVV10", "program": "dft"}, "notes": ["A learned potential took the relaxation's first steps, and DFT finished it. No distortion of lower symmetry was looked for, except any that an order of spins or orbitals brings, so the crystal may be unstable against one.", "The hull is built from a list of measured and predicted phases of these elements, in the same method. Most of those were relaxed by a learned potential and then loosely by DFT, which in a few left the potential's cell as it was.", "In our tests the cohesive energies of 22 transition metals missed by 0.4 eV per atom on average, and a compound carries its elements' errors in proportion.", "A label such as Cs1 counts that element's sites, in the structure's order.", "The formation energy is relative to bcc Cs, fcc Pd (ferromagnetic in r²SCAN+rVV10, unlike the real metal; the moments lower that metal by about 10 meV per Pd atom), solid Br₂ and F₂ molecules.", "Our list of phases has no other structure of this formula, so none was compared.", "In our tests on compounds of Rh, Ir, Pd, Pt or Au with oxygen or a halogen, the gap in r²SCAN+rVV10 was typically 30 to 50% narrower than HSE06's, which may itself be too wide."], "structure": {"cell": {"a": 4.197, "b": 7.092, "c": 7.103}, "sites": [["Cs", "1a", 0, 0, 0], ["Cs", "1b", 0, 0.5, 0.3291], ["Pd", "1c", 0.5, 0, 0.4332], ["Br", "2h", 0.5, 0.2453, 0.6653], ["F", "2h", 0.5, 0.2, 0.2284]], "relaxed_in": "r²SCAN+rVV10", "before_relaxation": {"source": "a calculated one from the Open Quantum Materials Database", "space_group": "Pmm2", "cell": {"a": 4.184, "b": 7.026, "c": 6.986}, "sites": [["Cs", "1a", 0, 0, 0], ["Cs", "1b", 0, 0.5, 0.3238], ["Pd", "1c", 0.5, 0, 0.4408], ["Br", "2h", 0.5, 0.2506, 0.6752], ["F", "2h", 0.5, 0.2054, 0.2283]]}}, "values": {"formation_energy_eV_per_atom": -1.877, "energy_above_hull_meV_per_atom": 22, "cohesive_energy_eV_per_atom": 3.41, "band_gap_eV": 1.68, "gap_is_direct": false, "least_direct_gap_eV": 1.76, "density_g_per_cm3": 4.48, "volume_Å3_per_atom": 30.2, "magnetic_order": "none", "dimensions_of_bonding": 3, "is_polar": true, "nearest_neighbours_Å": {"Pd–F": 2.03, "Pd–Br": 2.4, "Cs–F": 3.01}, "neighbours": {"Cs1": "4 F at 3.01 Å and 4 Br at 3.62 Å [distorted CsF₄Br₄ cube]", "Cs2": "4 F at 3.07 Å and 4 Br at 3.66 Å", "Pd": "2 F at 2.03 Å (89° apart) and 2 Br at 2.40 Å [PdF₂Br₂, flat, with angles of 89, 93 and 178°]", "Br": "1 Pd at 2.40 Å and 4 Cs (2 at 3.62 and 2 at 3.66 Å)", "F": "1 Pd at 2.03 Å and 4 Cs (2 at 3.01 and 2 at 3.07 Å)"}, "shortest_distances_of_other_pairs_Å": {"Cs–Pd": 3.72}, "lowest_mixture_of_other_formulas": [{"formula": "Cs3PdF5", "space_group": "P4/mbm", "share_of_atoms": 0.514, "formation_energy_eV_per_atom": -2.533, "structure_is_from": "the Materials Project"}, {"formula": "CsPdBr3", "space_group": "Pm-3m", "share_of_atoms": 0.429, "formation_energy_eV_per_atom": -1.116, "structure_is_from": "the Materials Project"}, {"formula": "CsBr", "space_group": "Pm-3m", "share_of_atoms": 0.057, "formation_energy_eV_per_atom": -2.06, "structure_is_from": "the Materials Project"}], "energy_above_that_mixture_meV_per_atom": 22}, "notes_on_the_results": {"notes": ["No moments survive from a start with parallel spins.", "The band gap is indirect, from the zone-boundary point k = (0, 0, 0.5) to the zone-boundary point k = (0, 0.5, 0.5). The least direct gap lies at the zone-boundary point k = (0, 0.5, 0.5). Here k is in the reciprocal axes of the conventional cell."], "on_the_method": {"known_error": "On compounds with a large volume per atom in our tests, it missed measured formation enthalpies by 0.06 eV per atom and volumes by 1.7% on average. Its competing phases and elements may have used any of our builds. Put on one zero, their energies agreed within 0.13 meV per atom in nine of ten, but about one magnetic run in fifty ended in another state."}}, "run_times": {"relaxation_and_ground_state": ["The learned potential PET-MAD, first guess at the structure, which DFT may not use (7 atoms): 18 s on 4 vCPUs (Intel Xeon).", "r²SCAN+rVV10 single point, 2 runs (7 atoms): 20 s (48 k-points, spin-polarised) and 25 s (180 k-points) on 4 vCPUs (Intel Xeon).", "r²SCAN+rVV10 relaxation (7 atoms, 48 k-points, 5 steps): 26 s on 4 vCPUs (Intel Xeon).", "r²SCAN+rVV10 single point with band energies, 2 runs (7 atoms, 54 k-points): 13 s (bands at 8 k-points) and 36 s (bands at 69 k-points) on 4 vCPUs (Intel Xeon).", "Together these used 9.2 vCPU-minutes."]}}